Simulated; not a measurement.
{"formula": "Pb2UCl8", "space_group": "C2/m", "property": "band gap", "method": {"name": "HSE06, without phonons or spin–orbit coupling", "program": "dft", "known_error": "We have no test on such magnets, and in our tests on four magnetic dioxides of actinides HSE06 missed the measured gap by 0.3 eV on average."}, "notes": ["The least direct gap is taken within one spin.", "Spin–orbit coupling, which is left out, may narrow this gap.", "In our tests on 186 insulators with lead, it took 0.3 eV off the gap in the median, and up to 1.4.", "HSE06 with spin–orbit coupling isn't set up here for magnets.", "Coordinates of k are in the reciprocal axes of the conventional cell.", "The remaining notes are on the crystal's structure and ground state.", "A partly filled 5f shell has several states in r²SCAN, and a calculation can end in one that is up to 0.1 eV per atom above the lowest, with another gap and another ranking of the magnetic orders. In our tests against measurement, r²SCAN bound uranium's fluorides and chlorides too strongly, by 0.06 to 0.24 eV per atom, and most at its highest valences.", "The ground state's moments on uranium are the spins alone, without the orbital moments that spin–orbit coupling brings. The real moments on uranium, and their order, may be quite different, or they may vanish.", "r²SCAN puts the filled 5f levels of uranium too high and the empty ones too low, so the real gap may be much wider than r²SCAN's, as it was by 1.5 to 2 eV in our tests of three dioxides.", "r²SCAN+rVV10 can choose the wrong magnetic order, or give one to a crystal that really has none."], "caution": "The crystal's structure or ground state is in some doubt; see the notes after the results.", "structure": {"cell": {"a": 12.155, "b": 9.11, "c": 6.19, "beta": 108.12}, "sites": [["Pb", "4i", 0.3464, 0, 0.5883], ["U", "2a", 0, 0, 0], ["Cl", "4i", 0.1246, 0, 0.7355], ["Cl", "4i", 0.4171, 0, 0.2021], ["Cl", "8j", 0.15, 0.1955, 0.2474]], "relaxed_in": "r²SCAN+rVV10", "starting_structure": "a calculated one from the Alexandria database"}, "values": {"band_gap_eV": 3.2, "gap_type": "indirect, but nearly direct", "valence_top_at": "zone-boundary point k = (1, 0, −0.5)", "conduction_bottom_at": "zone-boundary point k = (0.5, 0.5, 0)", "least_direct_gap_eV": 3.21, "least_direct_gap_at": "zone-boundary point k = (0.5, 0.5, −0.5)", "band_gap_with_spin_orbit_eV": null}, "ground_state": {"method": "r²SCAN+rVV10", "program": "dft", "energy_above_hull_meV_per_atom": 55, "band_gap_eV": 1.15, "band_gap_with_spin_orbit_eV": null, "magnetic_order": "ferromagnetic", "kind_of_order_is_decided_in_this_method": false}, "notes_on_the_results": {"notes": ["Both edges belong to the majority spin.", "The remaining notes are on the crystal's structure and ground state.", "The magnetic order is undecided, since the orders that were compared may have ended in different structures or states.", "The electrons can settle in several states here, whose bands differ. The runs for r²SCAN+rVV10's bands were checked against the state that gives the energy, by their energy and their gap on its k-mesh.", "A further r²SCAN+rVV10 start on the same structure and k-points, with the DFT code's light search for a lower state, ended at the same energy. That search tries few states, and is no full test of this one's stability, so there may be a lower one, with other bands.", "The r²SCAN+rVV10 runs with spin–orbit coupling give no gap here, since they weren't set up from these bands."]}, "run_times": {"this_property": ["HSE06 single point with band energies, 2 runs (11 atoms, 30 k-points, bands at 4 k-points, spin-polarised): 13 to 84 min each on 16 vCPUs (Intel Xeon).", "PBEsol+U single point, 2 runs (11 atoms, 9 k-points, spin-polarised): 14 to 30 s each on 4 vCPUs (Intel Xeon).", "PBEsol+U search for the lowest filling of the orbitals (11 atoms, 9 k-points, spin-polarised, light settings): 2.9 min on 4 vCPUs (Intel Xeon).", "Together these used 26 vCPU-hours."]}}